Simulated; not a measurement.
{"formula": "RbNaHg2I6", "space_group": "R3", "property": "orbital make-up of the electronic states", "method": {"name": "r²SCAN+rVV10, with Löwdin's projections of the states", "program": "our DFT code", "known_error": "In our tests on 61 crystals, our DFT code and VASP agreed within 0.05 eV on a centre and 1 point on a share nine times in ten, but another choice of orbitals often changes a share by 10 to 60% of itself, and typically moves a centre by 0.1 eV, or by 0.3 for an early metal's d and 0.7 for a metal's p."}, "notes": ["Our DFT code projects the states on free atoms' orbitals, made orthogonal by Löwdin's method, and our own script averages over energy, so counts and shares are approximate.", "A shell's centre is the mean energy of the middle 80% of its filled states, over all its element's atoms, and its marks are the means around their 10% and 90% points. Its count includes its share of the bonds, so a formally empty shell has one too.", "Energies are from the valence-band top, and states are counted down to −17 eV. A shell may have gaps between its marks, so its centre is a mean and needn't be a level. Weight in a distant band can pull a mark far out, and the centre too.", "The shares of the highest filled and the lowest empty state are means over any states that are degenerate with them. Those within 0.3 eV can differ, since a flatter band nearby can outweigh that state.", "These states are calculated without spin–orbit coupling, which would split Hg 5d, I 5p and Rb 4p.", "The remaining notes are on the crystal's structure and ground state.", "The gap of a halide in r²SCAN+rVV10 is typically 25 to 35% too narrow, by our tests.", "With spin–orbit coupling a gap in r²SCAN+rVV10 is usually too narrow, so it needn't be nearer the real one than the gap without."], "caution": "Some of these results are doubtful; see the notes after them.", "values": {"filled_shells": {"Rb 4p": {"electrons_per_atom": 6.0, "centre_eV": -9.7, "lower_mark_eV": -9.7, "upper_mark_eV": -9.7}, "Hg 5d": {"electrons_per_atom": 10.0, "centre_eV": -5.96, "lower_mark_eV": -6.1, "upper_mark_eV": -5.4}, "I 5p": {"electrons_per_atom": 5.5, "centre_eV": -1.05, "lower_mark_eV": -2.9, "upper_mark_eV": -0.2}}, "shares_within_0.3_eV_of_the_valence_band_top_percent": {"I 5p": 96, "Hg 5d": 2, "the rest": 1}, "shares_within_0.3_eV_of_the_conduction_band_bottom_percent": {"I 5p": 41, "Hg 5d": 1, "the rest": 58}, "shares_of_the_highest_filled_state_percent": {"I 5p": 95, "Hg 5d": 4, "the rest": 1}, "shares_of_the_lowest_empty_state_percent": {"I 5p": 37, "Hg 5d": 1, "the rest": 62}}, "structure": {"cell": {"a": 8.242, "c": 21.822}, "sites": [["Rb", "3a", 0, 0, 0], ["Na", "3a", 0, 0, 0.4921], ["Hg", "3a", 0, 0, 0.2272], ["Hg", "3a", 0, 0, 0.7309], ["I", "9b", 0.0528, 0.302, 0.388], ["I", "9b", -0.0269, 0.6563, 0.2163]], "relaxed_in": "r²SCAN+rVV10", "starting_structure": "a calculated one from the Alexandria database"}, "ground_state": {"method": "r²SCAN+rVV10", "program": "our DFT code", "energy_above_hull_meV_per_atom": 58, "magnetic_order": "none"}, "notes_on_the_results": {"notes": ["The highest energy at which Rb 4p holds most of the states is −9.66 eV, and the next band begins 3.50 eV above that.", "The rest of the states lies in shells that aren't named, such as most elements' outer s, or in no orbital, as between the atoms. At the conduction-band bottom it is so large that the named shells are a poor description. Most metals' empty p shells aren't projected on, so their neighbours' counts and shares take in part of that weight.", "The remaining notes are on the crystal's structure and ground state.", "The crystal's relaxation moved far from the starting structure."]}, "run_times": {"this_property": ["Our DFT code, r²SCAN+rVV10 single point with density of states (10 atoms, 4×4×4 k-mesh, 8×8×8 k-mesh for the density of states): 38 s on 16 vCPUs (AMD EPYC)."]}}